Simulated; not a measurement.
{"formula": "Ag2CrO4", "space_group": "Pnma", "property": "an insulator's quasiparticle gap, as photoemission measures it", "method": {"name": "a repeat of G₀W₀, starting from the crystal as relaxed in r²SCAN", "program": "VASP 6.6.1", "settings": {"start": "r²SCAN"}, "as_run": ["G₀W₀ was repeated only on a coarser k-mesh and with the smaller bases, with no estimate of the repeat's own error. The corrections for finer meshes and for the largest basis are our DFT code's in both results, and are unchecked."], "by_quantity": ["band gap, least direct gap: G₀W₀ from r²SCAN"], "the_first_calculation_in_general": "One step of many-body perturbation theory corrects a starting functional's band edges for screened exchange and correlation. Excitons, phonons and spin–orbit coupling, which usually lower absorption edges, are left out. Started from r²SCAN it averaged 0.1 eV above 24 simple solids' measured gaps, and started from HSE06 0.3, scattering by 0.2. From r²SCAN, shallow filled d levels left gaps too narrow, by 1.4 eV in CuCl and 0.5 in ZnO, probably partly because our basis is incomplete. Our DFT code calculates the quasiparticle levels. Our own scripts extrapolate them in plane waves and k-points, interpolate the corrections onto the crystal's denser bands, and for heavy atoms may estimate spin–orbit coupling from its effect in r²SCAN."}, "caution": "Some of these results are doubtful; see the notes after them.", "structure": {"cell": {"a": 10.028, "b": 6.942, "c": 5.51}, "sites": [["Ag", "4a", 0, 0, 0], ["Ag", "4c", 0.1355, 0.25, 0.5086], ["Cr", "4c", 0.3176, 0.25, 0.0223], ["O", "4c", 0.1534, 0.25, 0.0782], ["O", "4c", 0.3496, 0.25, 0.729], ["O", "8d", 0.1152, 0.5566, 0.6482]], "relaxed_in": "r²SCAN", "starting_structure": "a measured one from the Crystallography Open Database"}, "values": {"band_gap_by_G₀W₀_from_r²SCAN_in_eV": 2.39, "least_direct_gap_by_G₀W₀_from_r²SCAN_in_eV": 2.46, "excess_of_the_least_direct_gap_over_the_band_gap_by_G₀W₀_from_r²SCAN_in_eV": 0.07}, "notes_on_the_results": {"notes": ["VASP repeated G₀W₀ from r²SCAN on the ground state's structure, with its own PAW files, on 2 k-points. A band edge lies off that mesh, so the two codes are taken to differ there as they do on it. VASP also repeated the runs that extrapolate the basis, up to a cutoff of 165 eV in the screening, on a coarse mesh. The corrections for finer meshes and higher cutoffs are our DFT code's.", "Band gap by G₀W₀: 2.39 eV with VASP's runs in place of those of our DFT code, against 2.30 from our DFT code alone. The least direct gap is 2.46 eV, against 2.37.", "G₀W₀ was repeated only on a coarser k-mesh and with the smaller bases, with no estimate of the repeat's own error. The corrections for finer meshes and for the largest basis are our DFT code's in both results, and are unchecked."]}, "run_times": {"this_calculation": ["VASP, G₀W₀@r²SCAN quasiparticle energies with their ground state, 2 runs (28 atoms, 2 k-points): 14 min (1,024 bands, 100 eV screening cutoff) and 15 min (1,088 bands, 105 eV screening cutoff) on 16 vCPUs (Intel Xeon).", "VASP, G₀W₀@r²SCAN quasiparticle energies with their ground state (28 atoms, 2 k-points, 1,980 bands, 165 eV screening cutoff): 19 min on 60 vCPUs (AMD EPYC).", "Together these used 26 vCPU-hours."]}}